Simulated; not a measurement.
{"formula": "VMnRuAl", "space_group": "P4mm", "property": "electric field gradients and quadrupole couplings", "method": {"name": "r²SCAN", "program": "dft", "known_error": "In our tests on 74 crystals, none a known magnet or with a U, 83 quadrupole couplings lay typically 10% from the measured ones, but small ones can be far off, and in four salts with nearly degenerate d orbitals Fe's Mössbauer splittings were mostly 1.6 to 3 times too large."}, "notes": ["The gradients are for atoms at rest. Vzz is the tensor's principal value of largest size. A coupling is the size of eQVzz/h, for the isotope's tabulated quadrupole moment Q (Stone, IAEA, INDC(NDS)-0833, 2021).", "The gradients are those of the magnetic state, whose order, uneven filling of the orbitals or slight distortion can give a site a gradient or an asymmetry that the structure's symmetry forbids. Where it makes a site's atoms differ, the largest is given. An NQR line leaves out the hyperfine field of that order, which would split it.", "The remaining notes are on the crystal's structure and ground state.", "r²SCAN can give a metal moments that are too large, or that the real one lacks, and can choose the wrong order."], "caution": "Some of these results are doubtful; see the notes after them.", "values": {"sites": {"V": {"Vzz_1e21_V_per_m2": 0.35, "asymmetry": 0.0, "isotope": "51V", "quadrupole_coupling_size_MHz": 0.435, "highest_NQR_line_MHz": 0.093}, "Mn": {"Vzz_1e21_V_per_m2": -0.53, "asymmetry": 0.0, "isotope": "55Mn", "quadrupole_coupling_size_MHz": 4.2, "highest_NQR_line_MHz": 1.26}, "Ru": {"Vzz_1e21_V_per_m2": -3.93, "asymmetry": 0.0, "isotope": "101Ru", "quadrupole_coupling_size_MHz": 43.7, "highest_NQR_line_MHz": 13.1}, "Al": {"Vzz_1e21_V_per_m2": -0.97, "asymmetry": 0.0, "Vzz_axis": "along c (towards a neighbouring V)", "isotope": "27Al", "quadrupole_coupling_size_MHz": 3.44, "highest_NQR_line_MHz": 1.03}}}, "structure": {"cell": {"a": 3.071, "c": 5.747}, "sites": [["V", "1a", 0, 0, 0], ["Mn", "1b", 0.5, 0.5, 0.2348], ["Ru", "1b", 0.5, 0.5, 0.7387], ["Al", "1a", 0, 0, 0.5006]], "relaxed_in": "r²SCAN", "starting_structure": "a calculated one from the Alexandria database"}, "ground_state": {"method": "r²SCAN", "program": "dft", "energy_above_hull_meV_per_atom": 112, "magnetic_order": "ferrimagnetic"}, "notes_on_the_results": {"notes": ["By Löwdin's projections, Al's p orbital along the axis of Vzz holds 0.94 electrons, and the two across it 0.80 each on average. These counts move charge from anions to cations, so they compare only between sites with like neighbours, and to about 0.03 electron. In our tests an imbalance of under 0.2 electron followed the gradient poorly.", "At V, Mn and Ru, a coarser mesh of k-points may change the gradient by up to a quarter, or by 0.04 × 10²¹ V/m² where it is small."]}, "run_times": {"this_property": ["r²SCAN single point with electric field gradients, 2 runs (4 atoms, spin-polarised): 74 s (7,200 k-points) and 3.0 min (18,144 k-points) on 16 vCPUs (Intel Xeon).", "r²SCAN single point (4 atoms, 3,600 k-points, spin-polarised): 3.1 min on 4 vCPUs (Intel Xeon).", "Together these used 81 vCPU-minutes."]}}